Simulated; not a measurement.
{"formula": "Cs3RbHg2Cl8", "space_group": "P-3m1", "property": "refractive index and optical absorption", "method": {"name": "r²SCAN+rVV10 by independent particles, moved to HSE06's gap, without excitons, local fields, phonons or spin–orbit coupling", "program": "dft", "known_error": "In our tests on 54 crystals with direct gaps over 1.2 eV, it missed the refractive index measured below the gap by 3% on average, while Abbe numbers were about a quarter too high, and absorption near the edge was often only half the measured."}, "notes": ["If p, d or f levels of Hg form a band edge, spin–orbit coupling mixes them, which can shrink the spread between polarisations.", "The onsets rest on HSE06's gap, which is too narrow in such halides, and leave out excitons, which lower a real edge and so take back part of that error. In our tests on five, that gap lay from 1.5 eV under the measured edge of absorption to 0.3 above it.", "The remaining notes are on the crystal's structure and ground state.", "The gap of a halide in r²SCAN+rVV10 is typically 25 to 35% too narrow, by our tests."], "caution": "Some of these results are doubtful; see the notes after them.", "values": {"refractive_index_at_long_wavelengths": 1.67, "electronic_permittivity": 2.78, "refractive_index_at_589_nm": 1.7, "refractive_index_at_589_nm_by_polarisation": {"across c": 1.67, "along c": 1.76}, "birefringence_at_long_wavelengths": 0.081, "birefringence_at_589_nm": 0.088, "abbe_number": 31, "onset_of_direct_absorption_at_1_per_μm_eV": 4.53, "onset_above_band_gap_eV": 0.01, "onset_of_direct_absorption_at_10_per_μm_eV": 4.96, "direct_absorption_at_589_nm_per_μm": 0, "efficiency_of_an_ideal_solar_cell_0.5_μm_thick_by_direct_absorption_percent": 0.0}, "structure": {"cell": {"a": 7.647, "c": 9.994}, "sites": [["Cs", "1a", 0, 0, 0], ["Cs", "2d", "1/3", "2/3", 0.4011], ["Rb", "1b", 0, 0, 0.5], ["Hg", "2d", "1/3", "2/3", 0.8349], ["Cl", "2d", "1/3", "2/3", 0.0736], ["Cl", "6i", 0.1699, 0.8301, 0.7032]], "relaxed_in": "r²SCAN+rVV10", "starting_structure": "a calculated one from the Alexandria database"}, "ground_state": {"method": "r²SCAN+rVV10", "program": "dft", "energy_above_hull_meV_per_atom": 76, "magnetic_order": "none"}, "notes_on_the_results": {"notes": ["Every transition is moved up by 0.89 eV, which makes the least direct gap 4.52 eV, as in HSE06. That is also its band gap.", "The transition across r²SCAN+rVV10's least direct gap, at Γ, is allowed: its Kane energy 2|p|²/m is 2.59 eV, as a mean over polarisations (3.9 across c and 0.00 along c). That is summed over the 2 transitions within about 0.03 eV of the lowest.", "Some polarisation reaches 1 per μm at 4.52 eV, and at 4.85 eV all of them do, a spread of 0.33 eV. By axis, it is first reached at 4.52 eV across c and 4.85 eV along c.", "Up to 12 eV, the mean ε₂, smoothed by 0.1 eV, has peaks of 2.3 at 5.3 eV, 1.9 at 6.8 eV, 3.2 at 8.7 eV and 3.7 at 10.3 eV.", "Spin–orbit coupling, which is left out, narrows the least direct gap by 0.06 eV, and may move the onsets by as much."]}, "run_times": {"this_property": ["HSE06 single point with band energies (14 atoms, 18 k-points, bands at 2 k-points): 12 s on 16 vCPUs (AMD EPYC).", "r²SCAN+rVV10 single point with independent-particle optics (14 atoms, 36 k-points, 152 bands, k·p interpolation between the k-points): 48 s on 4 vCPUs (Intel Xeon).", "r²SCAN+rVV10 single point with independent-particle optics (14 atoms, 36 k-points, 1 k-point for the optics, 40 empty bands): 39 s on 4 vCPUs (Intel Xeon).", "Together these used 9.0 vCPU-minutes."]}}